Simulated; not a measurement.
{"formula": "TbO2", "space_group": "Fm-3m", "property": "relaxed structure and ground state", "method": {"name": "B3LYP", "program": "dft", "in_general": "The crystal is relaxed with density functional theory in a plane-wave PAW code, using B3LYP, a hybrid functional that was fitted to molecules, with a fifth of exact exchange, with spin. DFT starts from a learned potential's guess (PET-MAD or PET-OMat) where that lies near the starting structure, and from the starting structure too where the guess goes far. A few collinear magnetic orders are tried wherever a moment survives, and the relaxation keeps the starting symmetry unless such an order lowers it. All this is at 0 K, for perfectly ordered crystals, without zero-point energy, spin–orbit coupling, a Hubbard U or long-range dispersion forces. Here r²SCAN relaxes each crystal first and searches its magnetic orders. B3LYP then relaxes it again on a coarser k-mesh, and its energy is corrected to the usual mesh by the change that r²SCAN shows between the two. In HSE06, where we tested it, that leaves an error of about 2 meV per atom in an insulator, and up to 20 in a metal. Where both functionals give a crystal no moments and a gap of over 0.15 eV, and r²SCAN shows that the coarser mesh displaces its structure, that is corrected in the same way.", "caveats": ["Its ground states have the 4f electrons of Tb in the valence, without multiplets, so a moment is a spin moment alone."]}, "values": {"volume_Å3_per_atom": 12.28, "density_g_per_cm3": 8.61, "band_gap_eV": 2.45, "least_direct_gap_eV": 2.59, "magnetic_order": "antiferromagnetic", "net_spin_moment_μB_per_formula_unit": 0.0, "largest_atomic_spin_moment_μB": 6.52}, "structure": {"cell": {"a": 5.282}, "sites": [["Tb", "4a", 0, 0, 0], ["O", "8c", 0.25, 0.25, 0.25]], "relaxed_in": "B3LYP", "starting_structure": "a calculated one from the Materials Project", "before_relaxation": {"space_group": "Fm-3m", "cell": {"a": 5.472}, "sites": [["Tb", "4a", 0, 0, 0], ["O", "8c", 0.25, 0.25, 0.25]]}}, "notes_on_the_results": {"notes": ["Relaxed TbO₂: space group Fm-3m, 3 atoms in the primitive cell, 12.28 Å³ per atom, 8.61 g/cm³", "Neighbours: Tb has 8 O at 2.29 Å [TbO₈ cube]. O has 4 Tb at 2.29 Å. The shortest Tb–Tb distance is 3.73 Å.", "Elemental Tb couldn't be calculated in B3LYP, so there is no formation energy.", "Tb's 4f electrons are in the valence, without spin–orbit coupling or multiplets, so its moment is a spin moment alone.", "Magnetism: antiferromagnetic, with no net moment. Spins are opposed in half of the Tb–Tb pairs at 3.73 Å and in all at 5.28 Å. The spins form alternating (111) layers, 3.0 Å apart. The moments within atomic spheres, whose radii are about 0.4 of each atom's shortest bond and so grow with it, are Tb ±6.52, O ±0.10 μB. r²SCAN searched the magnetic orders from five collinear starts, and its best with opposed spins was then relaxed in B3LYP, as were parallel spins. In B3LYP it lies 2.2 meV per Tb below them. In r²SCAN itself, the best order with opposed spins lies 7.2 meV per Tb below parallel spins.", "r²SCAN had relaxed the crystal to 12.16 Å³ per atom.", "Band gap (B3LYP): 2.45 eV, indirect. The least direct gap is 2.59 eV. That is in the zone of the magnetic cell, which is twice as large as the crystal's primitive cell and folds its bands. On this structure r²SCAN's gap is 1.06 eV, and its least direct gap is 1.11 eV."]}, "run_times": {"this_calculation": ["The learned potential PET-OMat, first guess at the structure, which DFT may not use (3 atoms): 10 s on 4 vCPUs (Intel Xeon).", "r²SCAN single point, 14 runs (spin-polarised): from 3 s (3 atoms, 7×7×7 k-mesh, light settings) to 17 s (6 atoms, 512 k-points) on 4 vCPUs (Intel Xeon), summing to 2.1 min.", "r²SCAN relaxation (3 atoms, 432 k-points, spin-polarised, 8 steps): 23 s on 4 vCPUs (Intel Xeon).", "B3LYP single point, 4 runs (spin-polarised): from 7 s (3 atoms, 128 k-points) to 30 s (6 atoms, 64 k-points) on 16 vCPUs, summing to 71 s.", "PBEsol+U single point, 4 runs (spin-polarised): from 2 s to 3 s (both of those: 3 atoms, 4×4×4 k-mesh) on 4 vCPUs, summing to 11 s.", "PBEsol+U search for the lowest filling of the orbitals, 2 runs (spin-polarised, light settings): 7 s (3 atoms, 4×4×4 k-mesh) and 21 s (6 atoms, 32 k-points) on 4 vCPUs (Intel Xeon).", "B3LYP relaxation, 2 runs (spin-polarised, 4 steps): 16 s (3 atoms, 128 k-points) and 45 s (6 atoms, 64 k-points) on 16 vCPUs (AMD EPYC).", "r²SCAN single point with band energies, 2 runs (6 atoms, 500 k-points, spin-polarised): 16 s (bands at 49 k-points) and 17 s (bands at 100 k-points) on 4 vCPUs (Intel Xeon).", "B3LYP single point with band energies (6 atoms, 108 k-points, bands at 5 k-points, spin-polarised): 50 s on 16 vCPUs (AMD EPYC).", "Together these used 64 vCPU-minutes."]}}